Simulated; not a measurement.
{"formula": "CsGdO2", "space_group": "R-3m", "property": "effective masses", "method": {"name": "r²SCAN without spin–orbit coupling or phonons, as the bare bands' conductivity masses, averaged over each edge's carriers at 300 K", "program": "The DFT code and BoltzTraP2 26.3.1", "known_error": "We have no test on magnets or on bands as narrow as its holes', whose masses depend strongly on the functional, and whose real carriers often hop as small polarons."}, "notes": ["A carrier's mass is the harmonic mean over directions.", "The distance to the next band is the least at one k-point, among the states within 0.1 eV of the edge.", "The masses are averaged over magnetic domains.", "Spin–orbit coupling on its heavy atoms can change the masses markedly.", "The moments are held in their order, which a real crystal may have lost at 300 K. Another order, even of nearly the same energy, can halve or double a heavy mass.", "The remaining notes are on the crystal's structure and ground state.", "The gap in r²SCAN is typically 20 to 30% too narrow, by our tests.", "r²SCAN can choose the wrong magnetic order, or give one to a crystal that really has none."], "values": {"electron_mass_mₑ": 0.5, "electron_masses_by_direction_mₑ": {"in the ab plane": 0.42, "along c": 0.84}, "electron_density_of_states_mass_mₑ": 1.2, "effective_density_of_conduction_states_at_300_K_per_cm3": 3.3e+19, "distance_to_the_next_conduction_band_of_its_spin_eV": 0.29, "hole_mass_mₑ": 6.5, "hole_masses_by_direction_mₑ": {"in the ab plane": 5.9, "along c": 8.2}, "hole_density_of_states_mass_mₑ": 8.4, "effective_density_of_valence_states_at_300_K_per_cm3": 6.1e+20, "distance_to_the_next_valence_band_of_its_spin_eV": 0.0}, "structure": {"cell": {"a": 3.588, "c": 20.594}, "sites": [["Cs", "3a", 0, 0, 0], ["Gd", "3b", 0, 0, 0.5], ["O", "6c", 0, 0, 0.2221]], "relaxed_in": "r²SCAN", "starting_structure": "a calculated one from the Alexandria database"}, "ground_state": {"method": "r²SCAN", "program": "dft", "energy_above_hull_meV_per_atom": 0, "magnetic_order": "antiferromagnetic"}, "notes_on_the_results": {"notes": ["The magnetic cell is twice as large as the crystal's primitive cell. That folds the bands, so the next band can be the same one, brought from another wavevector."]}, "run_times": {"this_property": ["r²SCAN single point with band energies, 6 runs (8 atoms, 392 k-points, spin-polarised): from 16 s (bands at 104 k-points) to 31 s (bands at 320 k-points) on 16 vCPUs (Intel Xeon), summing to 2.1 min.", "BoltzTraP2, band interpolation and Boltzmann transport (8 atoms, 12 bands, 602 irreducible k-points): 11 s on 4 vCPUs (AMD EPYC).", "Together these used 34 vCPU-minutes."]}}